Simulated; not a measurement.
{"formula": "Ca4GeN4", "space_group": "P2_1/c", "property": "point defect", "of": {"defect": "Li on Ca's site", "site": ["Ca", "4e", 0.4222, 0.2443, 0.4557]}, "method": {"name": "r²SCAN supercell at one k-point, searched from several starting structures in PBEsol, corrected for its size, and set against HSE06's band edges", "program": "VASP 6.6.1, with our DFT code for the band edges and the permittivity, and pydefect 0.10.1 for the correction", "known_error": "Twenty-four acceptors' levels were 0.26 eV from measured ones on average, and mostly too deep, and localised holes were up to 0.8 eV too deep; formation energies were 0.5 eV off for Schottky and Frenkel pairs, nearly all in halides, and a like calculation of neutral oxygen vacancies was 0.8 eV off."}, "notes": ["N₂ is taken as no richer than at 1000 K and 1 bar, and all else is at 0 K.", "Each charge's spin was chosen at a k-point that splits degenerate levels, and in PBEsol unless another came close there, so a higher one may be the true one. Only the nearest neighbours are listed, so longer bonds may be left out. HSE06 often makes so wide a gap too narrow, by a few tenths of an eV or, in the widest, by over 2 eV, so levels may lie further from one edge or both than is given, and one just inside the true gap may be missed. The edges' error also passes into the formation energies of charged states, and of those with a shallow or localised carrier.", "The remaining notes are on the crystal's structure and ground state.", "The gap in r²SCAN is typically 20 to 30% too narrow, by our tests."], "structure": {"cell": {"a": 9.232, "b": 6.027, "c": 11.107, "beta": 116.35}, "sites": [["Ca", "4e", 0.0476, 0.0766, 0.3793], ["Ca", "4e", 0.155, 0.0837, 0.1547], ["Ca", "4e", 0.3533, 0.656, 0.2303], ["Ca", "4e", 0.4222, 0.2443, 0.4557], ["Ge", "4e", 0.2304, 0.6405, 0.4473], ["N", "4e", 0.0884, 0.7466, 0.5144], ["N", "4e", 0.1643, 0.0846, 0.8135], ["N", "4e", 0.3024, 0.612, 0.8839], ["N", "4e", 0.4036, 0.5188, 0.6096]], "relaxed_in": "r²SCAN", "starting_structure": "a measured one from the Crystallography Open Database"}, "values": {"host_band_gap_eV": 2.46, "stable_charges": [3, 0, -1], "transition_levels": [{"charges": "+3/0", "above_valence_band_eV": 0.65, "below_conduction_band_eV": 1.81}, {"charges": "0/-1", "above_valence_band_eV": 0.68, "below_conduction_band_eV": 1.78, "kind": "hole localised at the defect"}], "formation_energy_with_fermi_level_at_valence_band_top_eV": {"+3": 0.01, "+2": 0.81, "+1": 1.92, "0": 1.95, "-1": 2.63}, "formation_energy_with_fermi_level_in_mid_gap_eV": 1.4, "growth_for_these_energies": {"favours_the_defect": "most", "chemical_potentials_from_elements_at_0_K_eV": {"Li": -0.33, "Ca": -0.99}, "in_equilibrium_with": ["N₂ gas at 1000 K and 1 bar", "solid Ca₃GeN₃ from OQMD", "solid Li₅GeN₃ from our own calculations"]}, "unpaired_electrons": {"+3": 2, "0": 1, "-1": 0}, "capture_of_a_carrier": {"charge_before": 0, "captures": "electron", "zero_phonon_line_eV": 1.78, "relaxation_energy_eV": 0.59, "mean_phonon_energy_meV": 49, "huang_rhys_factor": 12.2, "classical_barrier_to_nonradiative_capture_eV": 0.59, "emission_peak_if_radiative_eV": 1.19, "emission_width_at_300_K_eV": 0.47}}, "ground_state": {"method": "r²SCAN", "program": "our DFT code", "energy_above_hull_meV_per_atom": 0, "magnetic_order": "none"}, "notes_on_the_results": {"notes": ["Charges from +3 to −1 were calculated, in a supercell of 72 atoms whose images lie 11.0 Å apart. There, at one mean-value k-point, away from Γ, VASP relaxed 22 defect structures with PBEsol, and then, with r²SCAN, the best at each charge that the defect held. A relaxation stops, often at its first step in the second functional, once it is predicted to gain under 4 meV more in the first or 8 meV in the second, and that gain is counted. One that runs out of steps may have up to 50 meV left. The size correction (after Kumagai and Oba) uses a static permittivity of 13.9 to 17.0 by axis. Of three sites it is on the one that is lowest at a charge of −1, by 0.04 and 0.11 eV in PBEsol. Its other charges were started only there, and on another site its levels may differ. Of the four sites that Ca has, only three were calculated.", "Aligned by the mean electrostatic potential, HSE06's valence-band top lies 0.52 eV below r²SCAN's, and its conduction-band bottom 0.10 eV above r²SCAN's, whose gap is 1.84 eV with the supercell's settings. Unless it is said below, a deep level stays put while those edges move, so its depth changes by that edge's shift.", "The level (+3/0) takes more than one electron at once (negative U), and there the charge +2 lies 0.16 eV higher and +1 lies 0.62 eV higher. At the level (0/−1) the hole is localised on a pair of N that were 3.08 Å apart. Its energy is taken from the orbital that it empties, in the distorted cell with that orbital filled, since r²SCAN would spread it out, and moves with the valence-band top from r²SCAN to HSE06.", "At a charge of −1, it has 5 N at 2.32 to 2.65 Å and 1 Ge at 2.77 Å, where Ca had 5 N at 2.38 to 2.50 Å and 1 Ge at 2.95 Å. At a charge of +3, with two unpaired electrons and 78% of the atoms' spin on two N, it has 5 N at 1.95 to 2.63 Å, where Ca had 5 N at 2.38 to 2.50 Å, and lies 0.6 Å off the site, and one N atom has moved 2.0 Å off its site, and two N have formed a bond of 1.29 Å. At a charge of 0 the defect has the localised hole. It is shared by two N, which close from 3.08 to 2.86 Å and hold 41% and 26% of its orbital.", "At a charge of 0 the defect can capture an electron from the conduction-band bottom, which frees 1.78 eV. The atoms then move, by 2.0 amu^½ Å in mass-weighted distance, and give 0.59 eV to phonons, so the emission peaks at 1.19 eV. Of that relaxation, 0.21 eV is the correction for the cell's size, mostly for the ions' polarisation beyond it. The motion and its forces are only those within the cell. By the forces that set off that motion, the phonons' mean energy is 49 meV, and so the Huang–Rhys factor is 12. That makes the band 0.40 eV wide at half its height in the cold, and 0.47 eV at 300 K. The two states' parabolas cross 0.59 eV up, which is the classical barrier to capture without light. Any error in HSE06's gap passes into these energies. Stiff modes rule the phonons' mean energy, so the Huang–Rhys factor is a lower bound. In our tests in GaN, this method's emission peaks were 0.15 to 0.9 eV too low.", "By this method a hole also traps itself in the perfect crystal, by 0.27 eV, so no more than the rest of its depth binds it to the defect."]}, "run_times": {"this_property": ["Our DFT code, r²SCAN single point (36 atoms, 16 k-points): 25 s on 4 vCPUs (Intel Xeon 6975P-C).", "Our DFT code, HSE06 single point (36 atoms, 16 k-points): 2.5 min on 32 vCPUs (Intel Xeon).", "Our DFT code, r²SCAN single point with band energies (36 atoms, 50 k-points, bands at 4 k-points): 47 s on 4 vCPUs (Intel Xeon 6975P-C).", "Our DFT code, r²SCAN DFPT Γ-point phonons, permittivity and Born charges with their ground state (36 atoms, 36 k-points, further k-points of its own for the field's response): 10 s on one H100 GPU.", "pydefect, finite-size charge corrections, 32 runs: 2 to 4 s each on 4 vCPUs, summing to 86 s.", "Its runs, timed or not, include those on the perfect crystal, and any on an element, but not those behind its hull of competing phases."]}}